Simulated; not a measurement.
{"formula": "C6H8O6U", "space_group": "P-1", "property": "Bader charges", "method": {"name": "r²SCAN+rVV10, with Bader's analysis of the density", "program": "our DFT code", "known_error": "In our tests on over 100 crystals, our DFT code's and VASP's mean charges of an element differed by 0.01 e in the median, and by about 0.3 e at most, in perchlorates, where our DFT code's match a calculation with all the electrons."}, "notes": ["Sites are numbered by element in the order of the structure's list, and are given only where an element's atoms differ by 0.05 e or more.", "A Bader charge is not an oxidation state: in a salt it's usually smaller, and in an alloy it also counts how the atoms share the space.", "Our own script averages the atoms' charges, and gives any maximum of the density on a bond between two like atoms of a non-metal or metalloid to those atoms.", "The values leave out spin–orbit coupling.", "The remaining notes are on the crystal's structure and ground state.", "The gap in r²SCAN+rVV10 is typically 20 to 30% too narrow, by our tests.", "With spin–orbit coupling a gap in r²SCAN+rVV10 is usually too narrow, so it needn't be nearer the real one than the gap without."], "values": {"mean_charges_e": {"U": 3.1, "H": 0.04, "C": 0.56, "O": -1.13}, "charges_of_unlike_sites_e": {"H1": 0.02, "H2": 0.04, "H3": 0.01, "H4": 0.0, "H5": 0.06, "H6": 0.1, "H7": 0.06, "H8": 0.03, "C1": 0.03, "C2": 1.68, "C3": 1.64, "C4": 0.0, "C5": 0.0, "C6": 0.03, "O1": -1.25, "O2": -1.28, "O3": -1.24, "O4": -1.23, "O5": -0.9, "O6": -0.92}, "mean_basin_volumes_Å3": {"U": 14.8, "H": 6.6, "C": 7.3, "O": 16.5}}, "structure": {"cell": {"a": 5.401, "b": 8.848, "c": 9.219, "alpha": 86.93, "beta": 80.75, "gamma": 79.88}, "sites": [["U", "2i", 0.0612, 0.013, 0.2691], ["H", "2i", 0.0354, 0.4939, 0.8326], ["H", "2i", 0.1089, 0.4169, 0.5998], ["H", "2i", 0.2143, 0.5866, 0.9313], ["H", "2i", 0.3402, 0.532, 0.3752], ["H", "2i", 0.3705, 0.334, 0.0549], ["H", "2i", 0.3764, 0.2797, 0.6169], ["H", "2i", 0.4569, 0.3327, 0.8617], ["H", "2i", 0.3983, 0.6162, 0.6225], ["C", "2i", 0.1101, 0.4903, 0.9363], ["C", "2i", 0.1759, 0.2011, 0.9425], ["C", "2i", 0.1862, 0.2422, 0.4462], ["C", "2i", 0.2956, 0.341, 0.9513], ["C", "2i", 0.2777, 0.35, 0.5358], ["C", "2i", 0.4468, 0.4538, 0.4486], ["O", "2i", 0.0491, 0.1936, 0.8399], ["O", "2i", 0.0926, 0.127, 0.5109], ["O", "2i", 0.206, 0.094, 0.0379], ["O", "2i", 0.197, 0.2572, 0.3099], ["O", "2i", 0.2436, 0.8757, 0.7356], ["O", "2i", 0.366, 0.9016, 0.2779]], "relaxed_in": "r²SCAN+rVV10", "starting_structure": "a measured one from the Crystallography Open Database"}, "ground_state": {"method": "r²SCAN+rVV10", "program": "our DFT code", "energy_above_hull_meV_per_atom": 131, "magnetic_order": "none"}, "run_times": {"this_property": ["Our DFT code, r²SCAN+rVV10 single point with Bader charges (42 atoms, 96 k-points): 39 s on 16 vCPUs (AMD EPYC)."]}}